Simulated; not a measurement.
{"material": "amorphous SiO₂/largely crystalline HfO₂ with an oxide layer of 75% Sr and 25% Sn", "family": "dipole layers between amorphous silica and largely crystalline hafnia", "design": {"dopant": "Sr", "codopant": "Sn", "share": 25}, "added_cations_1e14_per_cm2": {"Sn": 1.81, "Sr": 5.44}, "method": "Learned potentials made this structure. NEP89 quenched the two films, and PET-MAD relaxed them, and then, with every mass set to 25 u, melted the middle of the stack at 5000 K, held it at 3200 K for 4.5 ps, cooled it to 1400 K in 9 ps and then to 100 K, and relaxed it. r²SCAN at 500 eV (PAW, Γ point, dipole correction) then relaxed it for up to 12 steps, towards 0.12 eV/Å. Atoms tagged 0 stayed where the potentials put them, and those tagged 2 moved as one body. The undoped stacks' and crystalline oxides' values were calculated beforehand in the DFT code, with the same PAW files. A threshold shift is the vacuum step of a blank, which is the same stack with a layer of HfO₂, less this stack's.", "check_against_measurements": "This method missed its check: for six elements, differences between mean shifts were 0.32 V off, where 0.25 was allowed and predicting no change gives 0.44. That supports a large change's direction, and not its size. The other quantities are unchecked. No measured shift was compared for Sn. Measured with Sr alone, in other stacks: the most negative of five caps of unknown dose (Kirsch et al., Applied Physics Letters, 2008), whose shifts were 0.25 to 0.6 V in size (Sivasubramani et al., VLSI Symposium 2007).", "limits": "There is no silicon channel, gate metal or fixed charge, and the layer was put at the interface by hand. The potentials have no explicit long-range electrostatics. PET-MAD's energies favour large dipoles more than r²SCAN's do, so it probably exaggerates differences between layers. The slab's free faces can set its gap. The melt's height is fixed by an assumed volume for each oxide, which the added thickness mostly repeats.", "note": "This is one small glass. Its step scatters from glass to glass by 0.6 to 1.2 V, depending on the layer, so only the mean of many is a prediction. A state's shares are as the DFT code divides it among the atoms, and another division would give other shares.", "zero_of_the_shifts": "The blank only adds HfO₂ to HfO₂, which should shift nothing, yet its vacuum step lies 0.26 ± 0.05 V from that of the stack with no layer, for an unknown cause. So the zero of these shifts is unsure by about that much, and those from the blank were mostly more negative than the measured ones.", "threshold_shift_of_all_cells_V": {"mean": -0.89, "standard_error": 0.088, "cells": 121, "mean_from_the_stack_with_no_layer": -0.623}, "r2SCAN": {"vacuum_step_hafnia_less_silica_eV": -1.068, "slab_gap_eV": 3.52, "highest_filled_state_shares": {"Si": 0.01, "O": 0.94, "Hf": 0.0, "Sr": 0.02, "Sn": 0.02}, "lowest_empty_state_shares": {"Si": 0.03, "O": 0.59, "Hf": 0.03, "Sr": 0.04, "Sn": 0.31}, "threshold_shift_V": -0.764, "largest_force_left_eV_per_angstrom": 0.626, "dopants": {"Sn": {"effective_coordination_number": 3.86, "oxygen_bond_angstrom": 1.948, "share_of_its_oxygens_on_Si": 0.62, "share_of_its_oxygens_on_Hf": 0.38}, "Sr": {"effective_coordination_number": 4.89, "oxygen_bond_angstrom": 2.539, "share_of_its_oxygens_on_Si": 0.75, "share_of_its_oxygens_on_Hf": 0.25}}, "Si_O_Si_bridges": 40, "oxygens_on_one_Si": 16, "O_O_bonds": 0}, "structure_from_the_learned_potentials": {"cell_angstrom": [10.5, 10.5, 29.0], "elements": "Si O O O O Si O Si O O O O O O O O Si O O O O Si Si O Si Si Si Si O O O O O O O O O Si O O O Si Si O O O Si O Si Si Si Si O O Si O O O O O O O Si Si O O Si Si O Si O O Hf O O O Hf O O Hf O Hf Hf Hf O O O Hf Hf Hf O O O O O O O O O O O Hf O Hf Hf O O O Hf Hf O Hf O Hf O O O O O Hf Hf O O O O O Hf O O O O Hf Hf O Hf O O O O O O O Hf Hf O Sr O Sr O O O Sn O O Sn Sr Sr O O O Sr Sr", "tags": "111110011001101000000000011101110111111111001001100110110110101100000001212111111121211212121212122122221121111111212222212221112212211122221222111111111111111111", "positions_angstrom": [[1.382, 9.567, 11.232], [6.175, 4.366, 11.435], [6.257, 10.046, 14.67], [1.673, 8.038, 10.858], [4.932, 9.202, 12.397], [8.188, 0.898, 6.652], [1.486, 5.811, 5.003], [4.03, 10.479, 11.837], [0.535, 5.98, 11.978], [5.612, 6.841, 6.999], [10.018, 4.666, 8.262], [8.126, 3.259, 9.772], [9.699, 4.178, 13.355], [2.063, 1.444, 7.623], [8.82, 8.993, 10.108], [3.98, 1.221, 5.674], [5.26, 0.381, 6.245], [0.76, 6.857, 7.318], [5.217, 0.581, 7.846], [10.128, 4.132, 5.756], [8.543, 2.496, 6.978], [6.962, 6.324, 7.798], [1.515, 7.2, 5.912], [6.756, 0.891, 5.84], [4.861, 9.972, 8.954], [1.781, 6.418, 11.046], [9.294, 2.183, 10.165], [5.431, 8.884, 13.958], [9.312, 0.175, 5.678], [4.559, 1.37, 12.302], [8.594, 5.416, 11.164], [3.196, 5.932, 11.574], [3.102, 7.544, 6.126], [2.49, 10.138, 12.256], [7.946, 9.653, 12.63], [4.031, 10.43, 10.207], [6.258, 9.348, 9.558], [10.293, 2.63, 12.979], [1.447, 10.45, 9.878], [10.255, 1.682, 8.954], [6.705, 5.574, 9.24], [5.788, 3.659, 15.419], [1.259, 4.335, 5.716], [4.125, 8.691, 8.261], [1.55, 5.737, 9.578], [7.865, 5.227, 6.932], [2.407, 1.551, 5.993], [8.908, 6.637, 13.481], [9.577, 5.551, 12.462], [0.943, 5.465, 8.139], [9.067, 4.085, 7.011], [7.748, 9.147, 8.922], [6.055, 7.378, 13.716], [0.387, 9.993, 7.542], [8.87, 9.957, 11.408], [9.276, 1.645, 13.756], [1.448, 0.438, 5.297], [8.461, 0.947, 10.829], [4.777, 4.822, 15.976], [7.754, 7.709, 8.231], [10.274, 2.7, 11.336], [8.077, 10.421, 7.997], [7.383, 4.574, 10.439], [3.135, 4.816, 15.892], [0.643, 8.482, 5.359], [5.111, 9.277, 5.92], [0.287, 9.986, 5.919], [4.492, 8.036, 6.804], [2.027, 2.975, 5.259], [0.948, 0.635, 8.543], [1.867, 4.512, 7.219], [2.711, 6.33, 16.562], [8.499, 9.835, 22.459], [1.094, 7.751, 18.74], [4.618, 9.828, 23.945], [3.542, 6.46, 20.391], [10.145, 1.163, 19.775], [6.068, 9.878, 20.24], [8.746, 0.981, 18.273], [2.573, 6.382, 18.645], [3.595, 8.215, 18.372], [4.915, 8.186, 19.883], [0.664, 1.073, 23.556], [2.232, 9.926, 18.594], [7.384, 1.086, 22.175], [6.712, 2.913, 16.504], [9.037, 6.298, 20.009], [5.916, 1.081, 23.569], [7.494, 6.637, 18.412], [3.256, 6.319, 22.464], [3.502, 9.873, 20.321], [1.809, 9.821, 23.983], [7.798, 6.484, 16.447], [4.618, 6.322, 23.946], [6.108, 6.509, 20.048], [1.811, 6.318, 23.983], [8.813, 8.336, 18.303], [7.064, 6.334, 23.997], [1.814, 2.82, 23.982], [1.201, 4.903, 18.846], [4.668, 4.578, 21.981], [0.666, 8.071, 23.56], [4.664, 1.076, 21.984], [0.666, 4.571, 23.559], [2.306, 2.938, 18.745], [3.537, 1.113, 18.336], [4.621, 2.83, 23.938], [3.543, 2.759, 20.355], [7.491, 2.719, 18.327], [10.051, 8.235, 19.857], [6.178, 0.864, 18.15], [4.888, 1.083, 19.855], [3.818, 4.642, 18.561], [9.964, 4.366, 19.735], [9.911, 1.085, 21.972], [0.778, 2.842, 20.165], [9.916, 8.08, 21.976], [4.669, 8.07, 21.987], [9.869, 9.834, 23.93], [5.915, 4.581, 23.571], [8.502, 6.334, 22.464], [0.724, 9.924, 19.986], [7.386, 8.082, 22.179], [7.064, 2.832, 23.991], [7.061, 9.832, 23.988], [8.739, 9.875, 20.36], [5.229, 4.629, 19.915], [6.859, 4.704, 18.583], [2.138, 1.071, 22.168], [9.87, 6.329, 23.938], [6.067, 2.751, 19.889], [8.5, 2.835, 22.46], [3.254, 9.822, 22.466], [1.079, 1.274, 18.273], [7.448, 9.898, 18.751], [6.282, 8.262, 18.235], [9.913, 4.583, 21.975], [2.142, 8.07, 22.174], [7.386, 4.588, 22.18], [2.138, 4.57, 22.169], [8.702, 2.784, 20.299], [9.872, 2.831, 23.932], [5.917, 8.078, 23.573], [3.254, 2.822, 22.461], [6.806, 4.383, 14.347], [5.334, 6.792, 11.284], [0.771, 8.081, 14.458], [3.354, 3.503, 12.748], [4.936, 2.562, 14.632], [4.096, 8.724, 14.88], [2.152, 9.69, 16.609], [2.341, 8.072, 15.49], [9.309, 3.748, 17.948], [10.435, 9.859, 11.927], [7.368, 6.22, 14.609], [0.228, 3.514, 15.718], [4.52, 0.621, 16.09], [2.476, 4.883, 14.472], [1.25, 2.511, 13.582], [2.433, 3.563, 16.722], [6.838, 1.558, 13.108], [9.581, 9.685, 14.407]]}, "structure_after_r2SCAN": {"cell_angstrom": [10.5, 10.5, 29.0], "elements": "Si O O O O Si O Si O O O O O O O O Si O O O O Si Si O Si Si Si Si O O O O O O O O O Si O O O Si Si O O O Si O Si Si Si Si O O Si O O O O O O O Si Si O O Si Si O Si O O Hf O O O Hf O O Hf O Hf Hf Hf O O O Hf Hf Hf O O O O O O O O O O O Hf O Hf Hf O O O Hf Hf O Hf O Hf O O O O O Hf Hf O O O O O Hf O O O O Hf Hf O Hf O O O O O O O Hf Hf O Sr O Sr O O O Sn O O Sn Sr Sr O O O Sr Sr", "tags": "111110011001101000000000011101110111111111001001100110110110101100000001212111111121211212121212122122221121111111212222212221112212211122221222111111111111111111", "positions_angstrom": [[1.416, 9.609, 11.225], [6.278, 4.306, 11.459], [6.5, 10.73, 14.598], [1.692, 8.053, 10.948], [5.131, 9.736, 12.382], [8.188, 0.898, 6.652], [1.486, 5.811, 5.003], [4.021, 10.796, 11.797], [0.519, 5.959, 11.966], [5.612, 6.841, 6.999], [10.018, 4.666, 8.262], [8.31, 3.372, 9.939], [9.432, 4.354, 13.287], [2.063, 1.444, 7.623], [8.802, 9.052, 10.143], [3.98, 1.221, 5.674], [5.26, 0.381, 6.245], [0.76, 6.857, 7.318], [5.217, 0.581, 7.846], [10.128, 4.132, 5.756], [8.543, 2.496, 6.978], [6.962, 6.324, 7.798], [1.515, 7.2, 5.912], [6.756, 0.891, 5.84], [4.861, 9.972, 8.954], [1.787, 6.434, 11.05], [9.402, 2.209, 10.317], [5.572, 9.588, 13.96], [9.312, 0.175, 5.678], [4.316, 1.747, 12.344], [8.459, 5.744, 11.201], [3.2, 5.912, 11.571], [3.102, 7.544, 6.126], [2.547, 10.22, 12.209], [8.048, 9.528, 12.715], [4.114, 10.66, 10.175], [6.253, 9.354, 9.555], [10.183, 2.857, 13.123], [1.534, 10.394, 9.817], [10.3, 1.685, 9.061], [6.718, 5.544, 9.223], [5.93, 4.589, 15.259], [1.259, 4.335, 5.716], [4.125, 8.691, 8.261], [1.532, 5.775, 9.58], [7.865, 5.227, 6.932], [2.407, 1.551, 5.993], [9.144, 6.865, 13.591], [9.507, 5.751, 12.454], [0.943, 5.465, 8.139], [9.067, 4.085, 7.011], [7.745, 9.15, 8.94], [6.031, 8.027, 13.994], [0.387, 9.993, 7.542], [8.907, 9.97, 11.486], [9.121, 1.824, 13.702], [1.448, 0.438, 5.297], [8.496, 0.998, 10.942], [4.846, 5.666, 15.84], [7.754, 7.709, 8.231], [10.407, 2.723, 11.483], [8.077, 10.421, 7.997], [7.438, 4.672, 10.449], [3.238, 5.937, 15.821], [0.643, 8.482, 5.359], [5.111, 9.277, 5.92], [0.287, 9.986, 5.919], [4.492, 8.036, 6.804], [2.027, 2.975, 5.259], [0.948, 0.635, 8.543], [1.867, 4.512, 7.219], [2.988, 7.504, 16.425], [8.846, 11.266, 22.401], [1.461, 9.168, 18.7], [4.965, 11.259, 23.887], [3.907, 7.859, 20.301], [10.45, 2.56, 19.746], [6.394, 11.31, 20.164], [9.063, 2.424, 18.237], [2.935, 7.736, 18.535], [3.961, 9.587, 18.265], [5.245, 9.601, 19.812], [1.011, 2.505, 23.498], [2.511, 11.286, 18.57], [7.731, 2.517, 22.118], [7.151, 4.389, 16.301], [9.332, 7.723, 19.932], [6.263, 2.512, 23.511], [7.813, 8.056, 18.325], [3.603, 7.75, 22.407], [3.826, 11.261, 20.254], [2.156, 11.252, 23.925], [8.097, 7.889, 16.291], [4.966, 7.754, 23.888], [6.463, 7.943, 19.948], [2.158, 7.75, 23.925], [9.152, 9.76, 18.202], [7.411, 7.766, 23.939], [2.161, 4.251, 23.924], [1.54, 6.376, 18.952], [5.016, 6.01, 21.923], [1.014, 9.503, 23.502], [5.012, 2.507, 21.926], [1.013, 6.003, 23.501], [2.593, 4.276, 18.727], [3.851, 2.479, 18.281], [4.968, 4.262, 23.88], [3.898, 4.182, 20.302], [7.801, 4.16, 18.221], [10.382, 9.629, 19.784], [6.515, 2.288, 18.051], [5.213, 2.514, 19.783], [4.146, 6.014, 18.468], [10.283, 5.795, 19.691], [10.258, 2.517, 21.914], [1.079, 4.237, 20.11], [10.263, 9.511, 21.918], [5.016, 9.502, 21.929], [10.216, 11.266, 23.872], [6.262, 6.012, 23.513], [8.849, 7.766, 22.406], [1.035, 11.304, 19.98], [7.734, 9.514, 22.121], [7.411, 4.264, 23.933], [7.408, 11.264, 23.93], [9.068, 11.278, 20.296], [5.536, 6.052, 19.835], [7.13, 6.14, 18.444], [2.485, 2.502, 22.11], [10.217, 7.76, 23.88], [6.396, 4.181, 19.779], [8.847, 4.267, 22.402], [3.602, 11.253, 22.408], [1.388, 2.596, 18.276], [7.784, 11.335, 18.7], [6.617, 9.71, 18.129], [10.26, 6.014, 21.917], [2.489, 9.501, 22.117], [7.733, 6.019, 22.122], [2.485, 6.002, 22.112], [9.018, 4.215, 20.238], [10.219, 4.262, 23.874], [6.264, 9.51, 23.516], [3.601, 4.254, 22.403], [6.641, 5.398, 14.008], [5.416, 6.672, 11.83], [0.695, 8.916, 14.866], [3.142, 3.809, 12.968], [5.241, 3.268, 14.689], [4.186, 9.749, 14.828], [2.442, 10.969, 16.57], [2.408, 9.316, 15.495], [9.615, 5.212, 17.892], [10.493, 9.95, 11.897], [7.524, 6.985, 14.7], [0.368, 4.757, 15.563], [4.933, 1.333, 16.198], [2.515, 5.724, 14.436], [1.063, 3.024, 13.901], [2.455, 4.881, 16.802], [6.738, 2.136, 12.868], [9.206, 10.155, 14.722]]}, "run_times": ["melt and quench of 2 cells with the learned potential PET-MAD, 64 runs (162 atoms): 2,131 to 4,715 s each on 4 vCPUs (AMD EPYC, Intel Xeon).", "r²SCAN relaxation, 127 runs (162 atoms): 116 to 2,075 s each on 16 vCPUs (AMD EPYC, Intel Xeon).", "HSE06 single point, 3 runs (162 atoms): 518 to 958 s each on 16 vCPUs (AMD EPYC)."]}